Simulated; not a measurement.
{"formula": "Rb2WCl6", "space_group": "C2/m", "property": "surface energy and band edges", "of": {"face": "(0 0 1)", "termination": "RbCl3, with W at 1.40 Å beneath it as cut"}, "method": {"name": "r²SCAN+U+rVV10 (U = 3 eV on W) on a slab, with HSE06 for the band edges that are marked so", "program": "dft", "known_error": "Magnets with a gap are untested, and on ten faces of other crystals ionisation energies were on average 0.8 eV too low in r²SCAN and 0.4 eV off in HSE06, and up to 1.7 and 1.1 too low. No slab in those tests had a U."}, "notes": ["The slab was started in the crystal's magnetic order, and no other was tried at the face.", "The moments are sizes, for each element's outermost atoms, however deep those lie. Each is within a sphere whose radius is about 0.4 of its atom's shortest bond, so a change in that bond at the face changes the value by that alone.", "The cut breaks 14.1 Rb–Cl (3.50 to 3.53 Å) bonds per nm², for the two new faces together.", "In the slab's middle, the orbitals that have a U started from the crystal's own filling. Near its faces they went on from a thinner slab's, which had started from that too. The free atoms were slightly shaken. The outer ions' other fillings weren't searched, and one may lie lower.", "The slab is bare and stoichiometric. A learned potential (PET-OMat) chose its cut and starting positions, from which r²SCAN+U+rVV10 relaxed it, with its middle held. A reconstruction may have been missed.", "The values leave out spin–orbit coupling.", "The remaining notes are on the crystal's structure and ground state.", "The magnetic orders were compared without spin–orbit coupling, which is strong on W, and can change which is lowest.", "r²SCAN+U+rVV10 can choose the wrong magnetic order, or give one to a crystal that really has none.", "With a U, an order of the d orbitals can distort a crystal far more than it really does."], "caution": "Some of these results are doubtful; see the notes after them.", "values": {"surface_energy_J_per_m2": 0.17, "ionisation_energy_eV": 6.02, "electron_affinity_eV": 4.38, "ionisation_energy_hse06_eV": 5.67, "electron_affinity_hse06_eV": 4.33, "gap_at_face_eV": 1.64, "tensile_surface_stress_averaged_over_directions_N_per_m": 0.0, "outer_atoms_move_out_from_slab_middle_A": {"Cl": 0.01, "Rb": -0.19}, "moment_within_spheres_of_topmost_atoms_μB": {"W": 1.25}, "their_moment_within_spheres_in_the_crystal_μB": {"W": 1.26}}, "structure": {"cell": {"a": 12.179, "b": 6.978, "c": 6.996, "beta": 124.64}, "sites": [["Rb", "4i", 0.2501, 0, 0.7505], ["W", "2a", 0, 0, 0], ["Cl", "4i", 0.2401, 0, 0.2405], ["Cl", "8j", 0.0001, 0.242, 0.2423]], "relaxed_in": "r²SCAN+U+rVV10 (U = 3 eV on W)", "starting_structure": "a measured one from the Crystallography Open Database", "slab": {"atoms": 54, "thickness_A": 17.3, "surface_cell": {"a": 6.98, "b": 12.18, "gamma": 90.0}}}, "ground_state": {"method": "r²SCAN+U+rVV10", "program": "dft", "energy_above_hull_meV_per_atom": 0, "magnetic_order": "antiferromagnetic"}, "notes_on_the_results": {"notes": ["In HSE06 the crystal and the slab may have their open shells in different states, so its band edges are less sure.", "The remaining notes are on the crystal's structure and ground state.", "The crystal's structure is within 0.1 Å of space group Fm-3m.", "The crystal's relaxation began in space group Fm-3m with 9 atoms in the primitive cell, and didn't keep that symmetry.", "The spins lie 7.0 Å or more apart and hardly couple, so they would be paramagnetic at all but the lowest temperatures.", "The gap in r²SCAN+U+rVV10 may be too narrow, but a U on Mo or W can also open a gap in a crystal that is really a metal."]}, "run_times": {"this_property": ["The learned potential PET-OMat, first guess at the structure, which DFT may not use (18 atoms): 8 s on 4 vCPUs (AMD EPYC).", "The learned potential PET-OMat, screening and relaxations of candidate slabs, 3 runs (at most 96 atoms): from 76 s (1 face) to 4.4 min (12 faces) on 16 vCPUs (AMD EPYC), summing to 7.0 min.", "r²SCAN+U+rVV10 relaxation in a fixed cell, 9 runs (spin-polarised): from 38 s (18 atoms, 30 k-points, 4 steps) to 4.4 min (36 atoms, 6 k-points, cell with vacuum, 6 steps) on 16 vCPUs, summing to 17 min.", "r²SCAN+U+rVV10 single point, 12 runs (spin-polarised): from 10 s (18 atoms, 30 k-points) to 78 s (36 atoms, 6 k-points, cell with vacuum) on 16 vCPUs, summing to 7.7 min.", "r²SCAN+U+rVV10 single point with band energies, 4 runs (spin-polarised): from 10 s (18 atoms, 18 k-points, bands at 1 k-point) to 5.2 min (54 atoms, 6 k-points, bands at 17 k-points, cell with vacuum) on 16 vCPUs, summing to 13 min.", "HSE06 single point with band energies, 2 runs (18 atoms, 18 k-points, bands at 3 k-points, spin-polarised): 69 to 76 s each on 16 vCPUs (Intel Xeon).", "PBEsol+U single point, 2 runs (18 atoms, 8 k-points, spin-polarised): 8 to 12 s each on 4 vCPUs (AMD EPYC).", "PBEsol+U search for the lowest filling of the orbitals (18 atoms, 8 k-points, spin-polarised, light settings): 2.2 min on 4 vCPUs (AMD EPYC).", "HSE06 single point, with its SCF unconverged, 3 runs (36 atoms, 2 k-points, spin-polarised, cell with vacuum): 2.8 to 3.8 min each on 16 vCPUs (Intel Xeon), summing to 10 min.", "HSE06 single point, 3 runs (36 atoms, 2 k-points, spin-polarised, cell with vacuum): 21 to 43 min each on 16 vCPUs (Intel Xeon), summing to 92 min.", "Together these used 40 vCPU-hours.", "These runs were for 3 cuts of its faces together."]}}